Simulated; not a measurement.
{"formula": "ErPdBi", "space_group": "F-43m", "property": "relaxed structure and ground state", "method": {"name": "vdW-DF3-opt2", "program": "VASP 6.6.1", "in_general": "The crystal is relaxed with density functional theory in VASP, a plane-wave PAW code, using vdW-DF3-opt2, a nonlocal van der Waals functional, with spin. DFT starts from a learned potential's guess (PET-MAD or PET-OMat) where that lies near the starting structure, and from the starting structure too where the guess goes far. A few collinear magnetic orders are tried wherever a moment survives, and the relaxation keeps the starting symmetry unless such an order lowers it. All this is at 0 K, for perfectly ordered crystals, without zero-point energy, spin–orbit coupling or a Hubbard U. VASP gives the energies, forces and stresses, and our own optimiser moves the atoms and the cell, with the stress corrected for the finite cutoff.", "caveats": ["Holding 4f in the core can leave false steps in formation energy against La and Lu, which keep it in the valence. We haven't measured them in vdW-DF3-opt2. A frozen 4f shell overstates the lanthanides' contraction. In our r²SCAN tests against measured cells, insulators' volumes were typically 2% too large with Pr or Nd and 1 to 2% too small with Dy to Tm, against 0.5% too large with Y, La or Lu.", "Our PAW files hold the 4f electrons of Er in the core, as those of a trivalent ion, so its 4f moments and levels are left out unless a method treats that shell by name."]}, "notes": ["Er is calculated as trivalent, with its 4f electrons held in the core, so their moment and levels are left out.", "Holding 4f in the core can leave false steps in formation energy against La and Lu, which keep it in the valence. We haven't measured them in vdW-DF3-opt2. A frozen 4f shell overstates the lanthanides' contraction. In our r²SCAN tests against measured cells, insulators' volumes were typically 2% too large with Pr or Nd and 1 to 2% too small with Dy to Tm, against 0.5% too large with Y, La or Lu."], "structure": {"cell": {"a": 6.629}, "sites": [["Er", "4a", 0, 0, 0], ["Pd", "4c", 0.25, 0.25, 0.25], ["Bi", "4b", 0.5, 0.5, 0.5]], "relaxed_in": "vdW-DF3-opt2", "starting_structure": "a calculated one from the Materials Project", "before_relaxation": {"space_group": "F-43m", "cell": {"a": 6.642}, "sites": [["Er", "4a", 0, 0, 0], ["Pd", "4c", 0.25, 0.25, 0.25], ["Bi", "4b", 0.5, 0.5, 0.5]]}}, "values": {"volume_Å3_per_atom": 24.28, "density_g_per_cm3": 11.0, "formation_energy_eV_per_atom": -0.935, "band_gap_eV": 0.0, "magnetic_order_without_4f_moments": "none"}, "notes_on_the_results": {"notes": ["Relaxed ErPdBi: space group F-43m, 3 atoms in the primitive cell, 24.28 Å³ per atom, 11.00 g/cm³", "Neighbours: Er has 4 Pd at 2.87 Å and 6 Bi at 3.31 Å. Pd has 4 Er at 2.87 Å and 4 Bi at 2.87 Å. Bi has 4 Pd at 2.87 Å and 6 Er at 3.31 Å.", "Formation energy: −0.935 eV per atom, from hcp Er (space group P6_3/mmc), fcc Pd (space group Fm-3m, ferromagnetic in vdW-DF3-opt2, unlike the real metal) and rhombohedral Bi (space group R-3m).", "Magnetism: no moments. No lower state came from starting with parallel spins. Er's 4f moment is left out, since its 4f electrons are held in the core.", "Band gap (vdW-DF3-opt2): none, or under 0.05 eV, as the valence and conduction bands touch or nearly do. The density of states at the Fermi level, averaged over about 0.1 eV, is 0.02 per eV per atom."]}, "run_times": {"this_calculation": ["The learned potential PET-OMat, first guess at the structure, which DFT may not use (3 atoms): 15 s on 4 vCPUs (AMD EPYC).", "VASP, vdW-DF3-opt2 single point, 3 runs (3 atoms, light settings): from 21 s (7×7×7 k-mesh) to 39 s (7×7×7 k-mesh, spin-polarised) on 16 vCPUs (AMD EPYC), summing to 90 s.", "The learned potential PET-OMat, finite-difference Hessian to precondition DFT's relaxation, 2 runs (3 atoms): 10 s each on 4 vCPUs (AMD EPYC).", "VASP, vdW-DF3-opt2 relaxation, 2 runs (3 atoms, 3 steps): 43 s (7×7×7 k-mesh) and 89 s (12×12×12 k-mesh) on 16 vCPUs.", "VASP, vdW-DF3-opt2 single point with band energies (3 atoms, 9×9×9 k-mesh, bands at 254 k-points): 55 s on 16 vCPUs (Intel Xeon).", "Together these used 76 vCPU-minutes."]}}